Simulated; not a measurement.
{"formula": "K2SrZn2H8", "space_group": "R-3m", "property": "spin–orbit splittings at the band edges", "method": {"name": "r²SCAN with spin–orbit coupling", "program": "dft", "known_error": "In our tests on 11 semiconductors with no atom heavier than tellurium, r²SCAN's split-off energies were typically 5% under the measured ones (in Carrier and Wei, arXiv:cond-mat/0403409), while its gaps are usually too narrow, and its spin splittings have had only one test against measurement (Sakano et al., arXiv:1205.3005)."}, "notes": ["The bands, and so the gap, were made self-consistent with spin–orbit coupling, with no atom moved.", "The crystal has an inversion, which with time reversal keeps every level twofold, so no band's spins are split.", "Coordinates of k are in the reciprocal axes of the conventional cell.", "The remaining notes are on the crystal's structure and ground state.", "The gap in r²SCAN is typically 20 to 30% too narrow, by our tests."], "values": {"r²SCAN_gap_without_the_coupling_eV": 4.3, "r²SCAN_gap_with_the_coupling_eV": 4.29, "valence_top_at": "near k = (0.19, 0.19, 0)", "conduction_bottom_at": "zone-boundary point k = (0, 0, 1.5)", "valence_spin_splitting_meV": 0, "valence_spin_splitting_coefficient_α_eV_Å": 0, "conduction_spin_splitting_meV": 0, "conduction_spin_splitting_coefficient_α_eV_Å": 0}, "structure": {"cell": {"a": 5.408, "c": 21.438}, "sites": [["K", "6c", 0, 0, 0.2032], ["Sr", "3a", 0, 0, 0], ["Zn", "6c", 0, 0, 0.4019], ["H", "6c", 0, 0, 0.3258], ["H", "18h", 0.1654, 0.8346, 0.573]], "relaxed_in": "r²SCAN", "starting_structure": "a calculated one, made by putting other elements into a structure from the Materials Project or the Crystallography Open Database and relaxing it with the learned potential PET-OMat"}, "ground_state": {"method": "r²SCAN", "program": "dft", "energy_above_hull_meV_per_atom": 10, "magnetic_order": "none"}, "notes_on_the_results": {"notes": ["Without the coupling, neither edge is a threefold level that lies clear of the other bands, so no split-off energy is given."]}, "run_times": {"this_property": ["r²SCAN+SOC single point with band energies (13 atoms, 108 k-points, with a search for the band edges over many further k-points): 6 s on 16 vCPUs (AMD EPYC)."]}}